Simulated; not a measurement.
{"series": "on several surfaces: first AlMe₂(OiPr) monomer binds at X–H and loses Me as CH₄; and in this step NH₃ replaces the grafted group's Me with NH₂, releasing CH₄", "what_changes": "the surface", "about": "These values are gathered from the members' own records, and the series may have further members that aren't given here. A pair of members is compared in the methods that have both. The methods disagree on it if two put it in opposite orders, each by more than any stated margin, and it's otherwise too close to tell if one is within that margin. Signs are counted likewise. A percentage is null where the mean size is within the margin. Agreement between methods doesn't show that they're right.", "quantities": [{"quantity": "the barrier from the lowest earlier minimum on the surface to the saddle, in eV"}, {"quantity": "the largest rise on the whole way from the reactants to the products, any desorption included, in eV"}, {"quantity": "the saddle's energy from the gas, in eV"}, {"quantity": "the adsorption energy, in eV", "methods_and_checks": [{"for": ["AlN(10-10), with one NH₂ on each top Al and one H on each top N"], "about": "Plane-wave PAW DFT on slabs in the DFT code, with no zero-point terms. A learned potential proposed the structures, r²SCAN+rVV10 converged them, and any other method is a single point on those. This sort of step missed our check against measurements. Against 4 measured apparent activation energies, of silanes with silica's OH and of water with Al–CH₃, with zero-point terms added, r²SCAN+rVV10 was off by 0.27 eV on average (31% of their mean size), and too low in 2. On the same structures the error was 0.26 eV (30%) in HSE06-D3(BJ), 0.28 eV (33%) in rev-vdW-DF2, 0.48 eV (56%) in RPBE. Of 5 differences over 0.3 eV between those cases, r²SCAN+rVV10 had the right sign in 3, and was off by 0.45 eV (55%) on average. One reference was measured in supercritical CO₂, and one is our slope through two measured rates. No barrier of a metal precursor, or on a nitride, was checked. As a rough test of energies, one molecule's ligand exchanges in r²SCAN+rVV10 released this share of a whole cycle's measured heat, which includes the film's condensation: 72% for Al₂O₃. RPBE has no dispersion term, so can put a state that dispersion binds, as it does a large adsorbed molecule, far too high. The methods' agreement is therefore also counted without it."}, {"for": ["α-cristobalite SiO₂(101) with 4.9 single silanols per nm²", "β-Si₃N₄(0001) with 6.0 NH₂ and 6.0 NH per nm²"], "about": "Plane-wave PAW DFT on slabs in the DFT code, with no zero-point terms. A learned potential proposed the structures, r²SCAN+rVV10 converged them, and any other method is a single point on those. This sort of step missed our check against measurements. Against 4 measured apparent activation energies, of silanes with silica's OH and of water with Al–CH₃, with zero-point terms added, r²SCAN+rVV10 was off by 0.27 eV on average (31% of their mean size), and too low in 2. On the same structures the error was 0.26 eV (30%) in HSE06-D3(BJ), 0.28 eV (33%) in rev-vdW-DF2, 0.48 eV (56%) in RPBE. Of 5 differences over 0.3 eV between those cases, r²SCAN+rVV10 had the right sign in 3, and was off by 0.45 eV (55%) on average. One reference was measured in supercritical CO₂, and one is our slope through two measured rates. No barrier of a metal precursor, or on a nitride, was checked. As a rough test of energies, one molecule's ligand exchanges in r²SCAN+rVV10 released this share of a whole cycle's measured heat, which includes the film's condensation: 72% for Al₂O₃. RPBE has no dispersion term, so can put a state that dispersion binds, as it does a large adsorbed molecule, far too high. The methods' agreement is therefore also counted without it. A value “on a cluster” is a hybrid's on the slab, corrected to the named method on a cluster that is cut from it, and so isn't independent of that hybrid's."}], "members": [{"member": "AlN(10-10), with one NH₂ on each top Al and one H on each top N", "note": "Its own record lists a doubt.", "r²SCAN+rVV10": -0.42, "HSE06-D3(BJ)": -0.42, "rev-vdW-DF2": -0.38, "RPBE": -0.02, "ωB97M-V": -0.4}, {"member": "α-cristobalite SiO₂(101) with 4.9 single silanols per nm²", "note": "In its adsorbed state a bond of the surface's own has already changed.", "r²SCAN+rVV10": -1.05, "CCSD(T) on a cluster": -0.98, "HSE06-D3(BJ)": -1.04, "rev-vdW-DF2": -0.97, "RPBE": -0.73, "ωB97M-V": -0.98}, {"member": "β-Si₃N₄(0001) with 6.0 NH₂ and 6.0 NH per nm²", "note": "Its own record lists a doubt.", "r²SCAN+rVV10": -0.37, "CCSD(T) on a cluster": -0.35, "HSE06-D3(BJ)": -0.37, "rev-vdW-DF2": -0.35, "RPBE": -0.06, "ωB97M-V": -0.35}], "agreement": {"margin": 0.03, "all methods but RPBE and CCSD(T) on a cluster": {"on_each_member's_sign": {"agree": 3, "disagree": 0}, "on_each_pair's_order": {"agree": 2, "disagree": 0, "too_close_to_tell": 1}}, "all methods": {"on_each_member's_sign": {"agree": 2, "disagree": 0, "too_close_to_tell": 1}, "on_each_pair's_order": {"agree": 2, "disagree": 1}}, "HSE06-D3(BJ) against r²SCAN+rVV10": {"on_each_member's_sign": {"agree": 3, "disagree": 0}, "on_each_pair's_order": {"agree": 3, "disagree": 0}, "mean_difference": 0.00333, "mean_absolute_difference_as_percent_of_the_mean_size": 0.5, "mean_absolute_difference_in_changes_between_members_as_percent_of_their_mean_size": 1.5}, "rev-vdW-DF2 against r²SCAN+rVV10": {"on_each_member's_sign": {"agree": 3, "disagree": 0}, "on_each_pair's_order": {"agree": 2, "disagree": 0, "too_close_to_tell": 1}, "mean_difference": 0.0467, "mean_absolute_difference_as_percent_of_the_mean_size": 7.6, "mean_absolute_difference_in_changes_between_members_as_percent_of_their_mean_size": 8.8}, "ωB97M-V against r²SCAN+rVV10": {"on_each_member's_sign": {"agree": 3, "disagree": 0}, "on_each_pair's_order": {"agree": 3, "disagree": 0}, "mean_difference": 0.0367, "mean_absolute_difference_as_percent_of_the_mean_size": 6.0, "mean_absolute_difference_in_changes_between_members_as_percent_of_their_mean_size": 7.4}, "RPBE against r²SCAN+rVV10": {"on_each_member's_sign": {"agree": 2, "disagree": 0, "too_close_to_tell": 1}, "on_each_pair's_order": {"agree": 2, "disagree": 1}, "mean_difference": 0.343, "mean_absolute_difference_as_percent_of_the_mean_size": 56.0, "mean_absolute_difference_in_changes_between_members_as_percent_of_their_mean_size": 13.2}, "CCSD(T) on a cluster against r²SCAN+rVV10": {"on_each_member's_sign": {"agree": 2, "disagree": 0}, "on_each_pair's_order": {"agree": 1, "disagree": 0}, "mean_difference": 0.045, "mean_absolute_difference_as_percent_of_the_mean_size": 6.3, "mean_absolute_difference_in_changes_between_members_as_percent_of_their_mean_size": 7.4}}}, {"quantity": "the reaction energy, in eV", "methods_and_checks": [{"for": ["AlN(10-10), with one NH₂ on each top Al and one H on each top N"], "about": "Plane-wave PAW DFT on slabs in the DFT code, with no zero-point terms. A learned potential proposed the structures, r²SCAN+rVV10 converged them, and any other method is a single point on those. This sort of step missed our check against measurements. Against 4 measured apparent activation energies, of silanes with silica's OH and of water with Al–CH₃, with zero-point terms added, r²SCAN+rVV10 was off by 0.27 eV on average (31% of their mean size), and too low in 2. On the same structures the error was 0.26 eV (30%) in HSE06-D3(BJ), 0.28 eV (33%) in rev-vdW-DF2, 0.48 eV (56%) in RPBE. Of 5 differences over 0.3 eV between those cases, r²SCAN+rVV10 had the right sign in 3, and was off by 0.45 eV (55%) on average. One reference was measured in supercritical CO₂, and one is our slope through two measured rates. No barrier of a metal precursor, or on a nitride, was checked. As a rough test of energies, one molecule's ligand exchanges in r²SCAN+rVV10 released this share of a whole cycle's measured heat, which includes the film's condensation: 72% for Al₂O₃. RPBE has no dispersion term, so can put a state that dispersion binds, as it does a large adsorbed molecule, far too high. The methods' agreement is therefore also counted without it."}, {"for": ["α-cristobalite SiO₂(101) with 4.9 single silanols per nm²", "β-Si₃N₄(0001) with 6.0 NH₂ and 6.0 NH per nm²"], "about": "Plane-wave PAW DFT on slabs in the DFT code, with no zero-point terms. A learned potential proposed the structures, r²SCAN+rVV10 converged them, and any other method is a single point on those. This sort of step missed our check against measurements. Against 4 measured apparent activation energies, of silanes with silica's OH and of water with Al–CH₃, with zero-point terms added, r²SCAN+rVV10 was off by 0.27 eV on average (31% of their mean size), and too low in 2. On the same structures the error was 0.26 eV (30%) in HSE06-D3(BJ), 0.28 eV (33%) in rev-vdW-DF2, 0.48 eV (56%) in RPBE. Of 5 differences over 0.3 eV between those cases, r²SCAN+rVV10 had the right sign in 3, and was off by 0.45 eV (55%) on average. One reference was measured in supercritical CO₂, and one is our slope through two measured rates. No barrier of a metal precursor, or on a nitride, was checked. As a rough test of energies, one molecule's ligand exchanges in r²SCAN+rVV10 released this share of a whole cycle's measured heat, which includes the film's condensation: 72% for Al₂O₃. RPBE has no dispersion term, so can put a state that dispersion binds, as it does a large adsorbed molecule, far too high. The methods' agreement is therefore also counted without it. A value “on a cluster” is a hybrid's on the slab, corrected to the named method on a cluster that is cut from it, and so isn't independent of that hybrid's."}], "members": [{"member": "AlN(10-10), with one NH₂ on each top Al and one H on each top N", "note": "Its own record lists a doubt.", "r²SCAN+rVV10": -1.11, "HSE06-D3(BJ)": -1.05, "rev-vdW-DF2": -1.07, "RPBE": -1.05, "ωB97M-V": -1.06}, {"member": "α-cristobalite SiO₂(101) with 4.9 single silanols per nm²", "r²SCAN+rVV10": -0.95, "HSE06-D3(BJ)": -0.86, "rev-vdW-DF2": -0.87, "RPBE": -0.73, "ωB97M-V": -0.9}, {"member": "β-Si₃N₄(0001) with 6.0 NH₂ and 6.0 NH per nm²", "note": "Its own record lists a doubt.", "r²SCAN+rVV10": -0.9, "CCSD(T) on a cluster": -0.89, "HSE06-D3(BJ)": -0.83, "rev-vdW-DF2": -0.86, "RPBE": -0.86, "ωB97M-V": -0.86}], "agreement": {"margin": 0.03, "all methods but RPBE and CCSD(T) on a cluster": {"on_each_member's_sign": {"agree": 3, "disagree": 0}, "on_each_pair's_order": {"agree": 2, "disagree": 0, "too_close_to_tell": 1}}, "all methods": {"on_each_member's_sign": {"agree": 3, "disagree": 0}, "on_each_pair's_order": {"agree": 2, "disagree": 1}}, "HSE06-D3(BJ) against r²SCAN+rVV10": {"on_each_member's_sign": {"agree": 3, "disagree": 0}, "on_each_pair's_order": {"agree": 2, "disagree": 0, "too_close_to_tell": 1}, "mean_difference": 0.0733, "mean_absolute_difference_as_percent_of_the_mean_size": 7.4, "mean_absolute_difference_in_changes_between_members_as_percent_of_their_mean_size": 14.3}, "rev-vdW-DF2 against r²SCAN+rVV10": {"on_each_member's_sign": {"agree": 3, "disagree": 0}, "on_each_pair's_order": {"agree": 2, "disagree": 0, "too_close_to_tell": 1}, "mean_difference": 0.0533, "mean_absolute_difference_as_percent_of_the_mean_size": 5.4, "mean_absolute_difference_in_changes_between_members_as_percent_of_their_mean_size": 19.0}, "ωB97M-V against r²SCAN+rVV10": {"on_each_member's_sign": {"agree": 3, "disagree": 0}, "on_each_pair's_order": {"agree": 3, "disagree": 0}, "mean_difference": 0.0467, "mean_absolute_difference_as_percent_of_the_mean_size": 4.7, "mean_absolute_difference_in_changes_between_members_as_percent_of_their_mean_size": 4.8}, "RPBE against r²SCAN+rVV10": {"on_each_member's_sign": {"agree": 3, "disagree": 0}, "on_each_pair's_order": {"agree": 2, "disagree": 1}, "mean_difference": 0.107, "mean_absolute_difference_as_percent_of_the_mean_size": 10.8, "mean_absolute_difference_in_changes_between_members_as_percent_of_their_mean_size": 85.7}}}]}